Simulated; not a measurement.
{"formula": "Ag2HgSiO4", "space_group": "Fmm2", "property": "surface energy and work function", "of": {"face": "(0 1 0)", "termination": "half a plane of Ag, with O at 0.38 Å beneath it as cut"}, "method": {"name": "r²SCAN on a slab", "program": "dft", "known_error": "In our r²SCAN tests, work functions were 0.2 eV too low on average and up to 0.7 (37 faces of 16 crystals), and five elements' mean surface energies within 21% of measurement; compounds' are untested."}, "notes": ["The surface stress is rough: in our test on one face of a metal, it went from 0.8 to 1.9 N/m with the mesh and the thickness.", "The cut leaves half of one plane on each side, and a face that ends in a whole plane can have very different values.", "The cut breaks 11.6 Ag–O (2.31 to 2.41 Å) and 5.8 Hg–O (2.13 Å) bonds per nm², for the two new faces together.", "The slab is bare and stoichiometric. A learned potential (PET-OMat) chose its cut and starting positions, from which r²SCAN relaxed it, with its middle held. A reconstruction may have been missed, and no other thickness was tried.", "The values leave out spin–orbit coupling.", "The remaining notes are on the crystal's structure and ground state.", "r²SCAN puts Cu's and Ag's filled d levels too high, so such a compound's gap is typically 0.8 to 1.5 eV too narrow, and can close."], "caution": "Some of these results are doubtful; see the notes after them.", "values": {"surface_energy_J_per_m2": 0.44, "work_function_eV": null, "tensile_surface_stress_averaged_over_directions_N_per_m": 0.2, "outer_atoms_move_out_from_slab_middle_A": {"Ag": -0.75}}, "structure": {"cell": {"a": 6.554, "b": 6.69, "c": 10.486}, "sites": [["Ag", "8b", 0.25, 0.25, 0], ["Hg", "4a", 0, 0, 0.2172], ["Si", "4a", 0, 0, 0.7628], ["O", "8c", 0, 0.1924, 0.6644], ["O", "8d", 0.2049, 0, 0.8502]], "relaxed_in": "r²SCAN", "starting_structure": "a calculated one from the Alexandria database", "slab": {"atoms": 32, "thickness_A": 13.4, "surface_cell": {"a": 6.18, "b": 6.18, "gamma": 116.0}}}, "ground_state": {"method": "r²SCAN", "program": "dft", "energy_above_hull_meV_per_atom": 81, "magnetic_order": "none"}, "notes_on_the_results": {"notes": ["The crystal has next to no gap, but the slab has one of 0.69 eV, and its Fermi level is taken at the middle of that. So its levels are unreliable, and aren't given as values.", "Relaxing moves O atoms by up to 1.2 Å, so the values are of a face that has rearranged, and may no longer end as it was cut.", "The remaining notes are on the crystal's structure and ground state.", "Spin–orbit coupling takes the ground state's density of states at the Fermi level from 0.00 to 0.03 per eV per atom."]}, "run_times": {"this_property": ["The learned potential PET-OMat, first guess at the structure, which DFT may not use (8 atoms): 12 s on 4 vCPUs (Intel Xeon).", "The learned potential PET-OMat, screening and relaxations of candidate slabs, 3 runs (at most 112 atoms): from 3.2 min (1 face) to 11 min (12 faces) on 16 vCPUs (AMD EPYC), summing to 19 min.", "r²SCAN relaxation in a fixed cell, 2 runs (32 atoms, 36 k-points, cell with vacuum): 3.1 min (7 steps) and 4.2 min (11 steps) on 4 vCPUs (Intel Xeon 6975P-C).", "r²SCAN relaxation in a fixed cell (48 atoms, 24 k-points, cell with vacuum, 9 steps): 1.9 min on 16 vCPUs (AMD EPYC).", "r²SCAN single point, 5 runs: from 55 s (8 atoms, 1,620 k-points) to 4.3 min (32 atoms, 81 k-points, cell with vacuum) on 4 vCPUs, summing to 13 min.", "r²SCAN single point (48 atoms, 54 k-points, cell with vacuum): 1.9 min on 16 vCPUs (Intel Xeon 6975P-C).", "r²SCAN single point with band energies, 3 runs (cell with vacuum): from 53 s (32 atoms, 81 k-points, bands at 20 k-points) to 4.3 min (48 atoms, 54 k-points, bands at 17 k-points) on 16 vCPUs, summing to 7.3 min.", "Together these used 9.4 vCPU-hours.", "These runs were for 3 cuts of its faces together."]}}